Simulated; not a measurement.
{"formula": "Ba2SrWO6", "space_group": "C2/m", "property": "band gap", "method": {"name": "HSE06, without phonons or spin–orbit coupling, but for the values that name the coupling", "program": "dft"}, "notes": ["The change that spin–orbit coupling makes to the gap is from HSE06 made self-consistent with it.", "Coordinates of k are in the reciprocal axes of the conventional cell."], "values": {"band_gap_eV": 4.32, "gap_type": "indirect", "valence_top_at": "zone-boundary point k = (0, 0, 0.5)", "conduction_bottom_at": "zone-boundary point k = (1, 0, 0)", "least_direct_gap_eV": 4.45, "least_direct_gap_at": "zone-boundary point k = (1, 0, 0)", "band_gap_with_spin_orbit_eV": 4.3, "least_direct_gap_with_spin_orbit_eV": 4.43}, "structure": {"cell": {"a": 10.444, "b": 6.036, "c": 6.138, "beta": 125.03}, "sites": [["Ba", "4i", 0.2477, 0, 0.7409], ["Sr", "2a", 0, 0, 0], ["W", "2d", 0, 0.5, 0.5], ["O", "4i", 0.2815, 0, 0.2089], ["O", "8j", 0.0404, 0.2749, 0.3233]], "relaxed_in": "r²SCAN", "starting_structure": "a calculated one from the Materials Project"}, "ground_state": {"method": "r²SCAN", "program": "dft", "energy_above_hull_meV_per_atom": 0, "band_gap_eV": 3.32, "band_gap_with_spin_orbit_eV": 3.3, "magnetic_order": "none"}, "notes_on_the_results": {"on_the_method": {"known_error": "In our tests on 35 oxides of early transition metals to which it gave over 4 eV, HSE06's gap was always wider than the measured one, mostly an edge of absorption, by 1.0 eV on average."}}, "run_times": {"this_property": ["HSE06 single point with band energies, 2 runs (10 atoms, 3×3×3 k-mesh): 11 s (bands at 5 k-points) and 13 s (bands at 2 k-points) on 16 vCPUs.", "HSE06+SOC single point with band energies (10 atoms, 3×3×3 k-mesh, bands at 2 k-points): 67 s on 16 vCPUs (Intel Xeon).", "Together these used 24 vCPU-minutes."]}}